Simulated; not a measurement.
{"formula": "Pd8Au2Al", "space_group": "C2/m", "property": "Mössbauer parameters", "of": {"nucleus": "197Au"}, "method": {"name": "r²SCAN", "program": "dft", "known_error": "Those of linear gold(I) were 11 to 38% too small, and those of square-planar gold(III) up to 1.9 mm/s off, most of all where the measured one is near zero."}, "notes": ["Spin–orbit coupling is left out, which can move the gradients at and beside Au. In our tests it moved some heavy elements' by next to nothing, and Bi's in Bi₂Se₃ by over half.", "Where the asymmetry is near 1, the signs and Vzz's axis say little."], "values": {"sites": {"Au": {"isomer_shift_mm_per_s": null, "quadrupole_splitting_mm_per_s": -0.16, "Vzz_1e21_V_per_m2": -1.35, "asymmetry": 0.91, "Vzz_axis": "towards a neighbouring Pd"}}}, "structure": {"cell": {"a": 14.1, "b": 3.95, "c": 6.264, "beta": 106.29}, "sites": [["Pd", "4i", 0.0871, 0, 0.4405], ["Pd", "4i", 0.1768, 0, 0.9084], ["Pd", "4i", 0.3691, 0, 0.8297], ["Pd", "4i", 0.4563, 0, 0.2713], ["Au", "4i", 0.2746, 0, 0.3614], ["Al", "2a", 0, 0, 0]], "relaxed_in": "r²SCAN", "starting_structure": "a calculated one from the Alexandria database"}, "ground_state": {"method": "r²SCAN", "program": "dft", "energy_above_hull_meV_per_atom": 6, "magnetic_order": "none"}, "notes_on_the_results": {"notes": ["The parameters are for atoms at rest. Velocities are for the γ ray of 77.3 keV. The splitting has the sign of eQVzz, for the ground level's tabulated quadrupole moment Q of +547 mb (Stone, IAEA, INDC(NDS)-0833, 2021).", "At Au the isomer shift comes out as +0.98 mm/s.", "At Au, a coarser mesh of k-points changes the quadrupole splitting by 0.01 mm/s.", "By Löwdin's projections in the DFT code, Au's d orbitals hold 9.72 electrons, and dxy + dx²−y² − (dxz + dyz)/2 − dz² is +0.01, with z along the axis of Vzz. These counts move charge from anions to cations, so they compare only between sites with like neighbours, and to about 0.03 electron. A positive imbalance makes Vzz more positive, but uneven p orbitals, which aren't counted, often outweigh it.", "The isomer shift is against a source in Pt, from the density at the nucleus by a straight line that is fitted to the measured shifts of 12 sites. It misses those by nearly a fifth of their range, so the shift isn't given as a value."]}, "run_times": {"this_property": ["r²SCAN single point with electric field gradients (11 atoms, 1,250 k-points): 51 s on 16 vCPUs (Intel Xeon).", "r²SCAN single point with electric field gradients on a coarser k-mesh as a check (11 atoms, 600 k-points): 1.7 min on 4 vCPUs (Intel Xeon).", "r²SCAN single point (11 atoms, 600 k-points): 26 s on 16 vCPUs (AMD EPYC).", "Together these used 27 vCPU-minutes."]}}